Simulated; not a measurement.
{"formula": "CaMg3GeN4", "space_group": "Cm", "property": "point defect", "of": {"defect": "interstitial H"}, "method": {"name": "r²SCAN supercell at one k-point, searched from several starting structures in PBEsol, corrected for its size, and set against HSE06's band edges", "program": "VASP 6.6.1, with our DFT code for the band edges and the permittivity, and pydefect 0.10.1 for the correction", "known_error": "Hydrogen's levels were 0.07 eV from measured ones on average in eight semiconductors; formation energies were 0.5 eV off for Schottky and Frenkel pairs, nearly all in halides, and a like calculation of neutral oxygen vacancies was 0.8 eV off."}, "notes": ["Charges from +1 to −1 were calculated, in a supercell of 72 atoms whose images lie 10.6 Å apart. There, at one mean-value k-point, away from Γ, VASP relaxed eleven defect structures with PBEsol, and then, with r²SCAN, the best at each charge that the defect held. A relaxation stops, often at its first step in the second functional, once it is predicted to gain under 4 meV more in the first or 8 meV in the second, and that gain is counted. One that runs out of steps may have up to 50 meV left. The size correction (after Kumagai and Oba) uses a static permittivity of 10.5 to 15.8 by axis.", "Only its likeliest places were calculated, so a lower one may have been missed. Only the nearest neighbours are listed, so longer bonds may be left out.", "The remaining notes are on the crystal's structure and ground state.", "The gap in r²SCAN is typically 20 to 30% too narrow, by our tests."], "caution": "Some of these results are doubtful; see the notes after them.", "values": {"host_band_gap_eV": 2.32, "stable_charges": [1, -1], "further_charges_may_be_stable": true, "transition_levels": [{"charges": "+1/-1", "above_valence_band_eV": 2.03, "below_conduction_band_eV": 0.29}], "formation_energy_with_fermi_level_at_valence_band_top_eV": {"+1": -0.36, "-1": 3.71}, "formation_energy_with_fermi_level_in_mid_gap_eV": 0.8, "growth_for_these_energies": {"chemical_potentials_from_elements_at_0_K_eV": {"H": -0.76}, "in_equilibrium_with": ["the phases into which the crystal would decompose, in its place", "solid Mg₃N₂ from the Materials Project", "solid Ca₄GeN₄ from the Materials Project", "solid MgGeN₂ from the Materials Project", "solid Ca₃GeN₃ from OQMD", "solid CaNH (structure by analogy)"]}}, "structure": {"cell": {"a": 11.378, "b": 3.296, "c": 8.249, "beta": 131.99}, "sites": [["Ca", "2a", 0, 0, 0], ["Mg", "2a", 0.1413, 0, 0.7886], ["Mg", "2a", 0.3381, 0, 0.5367], ["Mg", "2a", 0.7895, 0, 0.152], ["Ge", "2a", 0.5856, 0, 0.3785], ["N", "2a", 0.1395, 0, 0.5378], ["N", "2a", 0.3815, 0, 0.1127], ["N", "2a", 0.5566, 0, 0.8377], ["N", "2a", 0.7257, 0, 0.333]], "relaxed_in": "r²SCAN", "starting_structure": "a calculated one, made by putting other elements into a structure from the Materials Project or the Crystallography Open Database and relaxing it with the learned potential PET-OMat"}, "ground_state": {"method": "r²SCAN", "program": "our DFT code", "energy_above_hull_meV_per_atom": 47, "magnetic_order": "none"}, "notes_on_the_results": {"notes": ["Aligned by the mean electrostatic potential, HSE06's valence-band top lies 0.59 eV below r²SCAN's, and its conduction-band bottom 0.12 eV above r²SCAN's, whose gap is 1.62 eV with the supercell's settings. Unless it is said below, a deep level stays put while those edges move, so its depth changes by that edge's shift.", "The level (+1/−1) is where those two charges cross, but the charge 0 may be stable between them, since the search for a trapped electron found only one that has at most a quarter of its orbital on any one atom, and whose depth this method can't give. The charge of −1 may not be stable at all, since the state at a charge of 0 may lie lower.", "At a charge of +1, it has 1 N at 1.03 Å. At a charge of −1, it has 1 Ge at 1.68 Å and 1 Mg at 1.91 Å.", "By these energies the crystal can't form from N₂ at 1000 K and 1 bar (−1.03 eV for N), so, of the growths that its competing phases allow, the one that needs the least of that gas is taken, whether or not it is the best. These energies put the crystal 23 meV per atom above its competing phases of other formulas, which is within the functional's error, so it is taken as level with them, which narrows the chemical potentials' range or fixes them. From H₂ gas at 1000 K and 1 bar, whatever else that would form, H⁺ costs −0.41 eV with the Fermi level at the valence-band top.", "These further numbers aren't settled. A state at a charge of 0 isn't counted, since a carrier might trap itself more deeply. If it is counted, then by r²SCAN's own states, at +1, 0 and −1, (+1/0) lies 0.68 eV inside the conduction band. At a charge of 0 the search for a trapped electron found one that is bound by 0.05 eV, but only 22% of it lies on its leading atom. The distortion that traps the electron costs 0.70 eV, so that its light would peak at 1.56 eV.", "With the Fermi level less than 0.36 eV above the valence-band top its energy is below zero, so it would form until it had pushed the Fermi level back.", "The remaining notes are on the crystal's structure and ground state.", "The crystal lies 47 meV per atom above another structure of this formula, one built by analogy with a form of CaMg₃SiN₄, in space group I4_1/a."]}, "run_times": {"this_property": ["Our DFT code, r²SCAN single point (9 atoms, 81 k-points): 13 s on 4 vCPUs (Intel Xeon).", "Our DFT code, HSE06 single point with band energies (9 atoms, 81 k-points, bands at 2 k-points): 62 s on 16 vCPUs (Intel Xeon).", "Our DFT code, r²SCAN single point with band energies (9 atoms, 192 k-points, bands at 4 k-points): 18 s on 4 vCPUs (Intel Xeon).", "Our DFT code, r²SCAN DFPT Γ-point phonons, permittivity and Born charges with their ground state (9 atoms, 144 k-points, further k-points of its own for the field's response): 4.3 min on 4 vCPUs (Intel Xeon Platinum 8259CL).", "pydefect, finite-size charge corrections, 14 runs: 2 to 3 s each on 4 vCPUs (Intel Xeon), summing to 29 s.", "Its runs, timed or not, include those on the perfect crystal, and any on an element, but not those behind its hull of competing phases."]}}